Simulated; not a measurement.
{"formula": "Be2B", "space_group": "Fm-3m", "property": "the elastic constants, and the bulk, shear and Young's moduli", "method": {"name": "small strains, starting from the crystal as relaxed in rev-vdW-DF2", "program": "VASP 6.6.1", "run_in": "rev-vdW-DF2", "as_run": ["VASP strained the relaxed crystal, in rev-vdW-DF2."], "in_general": "The cell is strained slightly along each independent direction, its atoms are relaxed, and the elastic constants are read from the stresses, in the ground state's own method and magnetic order. The moduli are Hill's means for a dense polycrystal at 0 K. They say how a perfect crystal gives at first, and nothing of when it yields or breaks. Our DFT code, VASP or ABINIT gives the forces and stresses, and our own scripts fit the constants to them. Outside our DFT code they also relax the atoms, and they correct VASP's stress for its cutoff."}, "notes": ["VASP strained the relaxed crystal, in rev-vdW-DF2."], "structure": {"cell": {"a": 4.564}, "sites": [["Be", "8c", 0.25, 0.25, 0.25], ["B", "4a", 0, 0, 0]], "relaxed_in": "rev-vdW-DF2", "starting_structure": "a measured one from the Crystallography Open Database"}, "values": {"bulk_modulus_in_GPa": 147, "shear_modulus_in_GPa": 114, "Young's_modulus_in_GPa": 271}, "notes_on_the_results": {"notes": ["Elastic constants in GPa (atoms relaxed under strains of about 2%): C₁₁ = 263, C₁₂ = 89.9, C₄₄ = 136.", "A polycrystal, by Hill's mean: bulk modulus 147 GPa, shear modulus 114 GPa, Young's modulus 271 GPa, Poisson's ratio 0.19."]}, "run_times": {"this_calculation": ["The learned potential PET-OMat, finite-difference Hessian to precondition DFT's relaxation, 2 runs (3 atoms): 9 s each on 4 vCPUs (AMD EPYC).", "VASP, rev-vdW-DF2 relaxation in a fixed cell for the elastic constants, 2 runs (3 atoms, 23×23×23 k-mesh, 3 steps): 95 s to 1.7 min each on 16 vCPUs (Intel Xeon).", "Together these used 53 vCPU-minutes."]}}